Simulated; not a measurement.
{"formula": "Ba2BiVO6", "space_group": "Cmc2_1", "property": "Seebeck coefficient against doping and temperature", "of": {"carriers": "electrons"}, "method": {"name": "Boltzmann equation at a constant relaxation time, on r²SCAN's bands with spin–orbit coupling", "program": "The DFT code and BoltzTraP2 26.3.1", "known_error": "In our only tests with gaps over 1 eV in r²SCAN, on three oxides and TiCoSb, whose gaps reach 2.2 eV, it fell short of all 14 measured coefficients, typically by a third."}, "notes": ["BoltzTraP2 interpolated the bands from 219 k-points that symmetry leaves distinct, and misses further points near the edges by about 1 meV.", "Each mass is that of one parabolic band with as many electrons and the same conductivity or Seebeck coefficient.", "The values without an axis are for grains of all orientations side by side.", "While one sign of carrier conducts, the coefficient depends on how the relaxation time changes with energy, and not on its length. The second set of values has scattering in proportion to the density of states, which in doped crystals missed measurements by more, nearly always falling short, and sometimes had the wrong sign.", "The highest power factor is sought among the dopings of 10¹⁷ to 10²¹ per cm³ that give the coefficient the carriers' own sign, and leave the Fermi level within 0.5 eV of the gap.", "Doping only moves the Fermi level in the static crystal's bands, which is crude at 10²¹ per cm³. Phonon drag and polarons are left out, and whether the crystal can be so doped or so heated isn't calculated.", "The remaining notes are on the crystal's structure and ground state.", "With spin–orbit coupling a gap in r²SCAN is usually too narrow, so it needn't be nearer the real one than the gap without."], "structure": {"cell": {"a": 10.048, "b": 12.805, "c": 5.86}, "sites": [["Ba", "8b", 0.1977, 0.1117, 0], ["Bi", "4a", 0, 0.4232, 0.0227], ["V", "4a", 0, 0.1873, 0.4526], ["O", "4a", 0, 0.062, 0.3463], ["O", "4a", 0, 0.1909, 0.7442], ["O", "8b", 0.1338, 0.4943, 0.7621], ["O", "8b", 0.139, 0.2454, 0.3405]], "relaxed_in": "r²SCAN", "starting_structure": "a calculated one from the Open Quantum Materials Database"}, "values": {"net_doping_per_cm3": [1e+18, 1e+19, 1e+20, 1e+21], "seebeck_coefficient_microvolt_per_K": {"300 K": [-600, -402, -206, -30], "600 K": [-653, -455, -256, -52], "900 K": [-678, -479, -280, -74]}, "seebeck_coefficient_with_scattering_by_density_of_states_microvolt_per_K": {"300 K": [-567, -371, -189, -29], "600 K": [-643, -445, -248, -50], "900 K": [-671, -473, -274, -67]}, "seebeck_coefficient_by_axis_microvolt_per_K": {"a": {"300 K": [-592, -394, -198, 3], "600 K": [-634, -436, -235, -16], "900 K": [-657, -459, -259, -54]}, "b": {"300 K": [-579, -381, -185, 6], "600 K": [-624, -426, -226, -8], "900 K": [-648, -450, -250, -43]}, "c": {"300 K": [-604, -406, -210, -35], "600 K": [-659, -460, -261, -58], "900 K": [-682, -484, -285, -77]}}, "conductivity_over_relaxation_time_1e18_per_ohm_m_s": {"300 K": [0.023, 0.23, 2.2, 17], "600 K": [0.02, 0.2, 2.0, 15], "900 K": [0.017, 0.17, 1.7, 12]}, "conductivity_over_relaxation_time_by_axis_1e18_per_ohm_m_s": {"a": {"300 K": [0.0083, 0.083, 0.8, 4.4], "600 K": [0.0065, 0.065, 0.63, 3.5], "900 K": [0.005, 0.05, 0.48, 2.9]}, "b": {"300 K": [0.0067, 0.067, 0.62, 2.9], "600 K": [0.0048, 0.048, 0.46, 2.3], "900 K": [0.0035, 0.035, 0.34, 1.9]}, "c": {"300 K": [0.054, 0.54, 5.3, 45], "600 K": [0.049, 0.49, 4.9, 40], "900 K": [0.042, 0.42, 4.2, 32]}}, "fermi_level_above_the_conduction_band_bottom_eV": {"300 K": [-0.12, -0.06, 0.01, 0.17], "600 K": [-0.29, -0.17, -0.04, 0.16], "900 K": [-0.47, -0.29, -0.11, 0.14]}, "conductivity_mass_in_electron_masses": {"300 K": [1.2, 1.2, 1.3, 1.6], "600 K": [1.4, 1.4, 1.4, 1.9], "900 K": [1.7, 1.7, 1.7, 2.3]}, "seebeck_mass_in_electron_masses": {"300 K": [2.3, 2.3, 2.2, 0.98], "600 K": [1.7, 1.7, 1.7, 0.88], "900 K": [1.4, 1.4, 1.3, 0.84]}, "highest_power_factor_over_relaxation_time_1e10_W_per_m_K2_s": {"300 K": 9.9, "600 K": 15, "900 K": 16}, "doping_at_that_power_factor_per_cm3": {"300 K": 2e+20, "600 K": 2e+20, "900 K": 3e+20}, "seebeck_coefficient_at_that_power_factor_microvolt_per_K": {"300 K": -171, "600 K": -186, "900 K": -192}, "gap_of_these_bands_eV": 3.04}, "ground_state": {"method": "r²SCAN", "program": "dft", "energy_above_hull_meV_per_atom": 44, "magnetic_order": "none"}, "notes_on_the_results": {"notes": ["The bands have a gap of 3.04 eV, against a gap of 3.28 eV without spin–orbit coupling.", "Within 0.3 eV of their bottom, the conduction bands have minima at a point near k = (0.71, 0, 0) (2 valleys, in one spin–orbit branch) and at the zone-boundary point k = (0, 1, 0) (one valley, in one spin–orbit branch, 0.01 eV higher). Here k is in the reciprocal axes of the conventional cell. Valleys with a barrier of under 15 meV between them count as one. Where the coupling parts the spins, a valley that is named for a point may lie beside it.", "The remaining notes are on the crystal's structure and ground state.", "Without spin–orbit coupling, a wide gap in r²SCAN of an oxide of Bi is typically within about 10% of the measured edge of absorption."]}, "run_times": {"this_property": ["r²SCAN+SOC single point with band energies, 3 runs (20 atoms, 32 k-points): from 73 s (bands at 27 k-points) to 6.2 min (bands at 111 k-points) on 16 vCPUs, summing to 9.2 min.", "BoltzTraP2, band interpolation and Boltzmann transport (20 atoms, 34 bands, 219 irreducible k-points): 9 s on 4 vCPUs (AMD EPYC).", "BoltzTraP2, band interpolation and search for valleys (20 atoms, 34 bands, 219 irreducible k-points): 4 s on 4 vCPUs (AMD EPYC).", "Together these used 2.5 vCPU-hours."]}}